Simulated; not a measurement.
{"property": "adsorption energy", "adsorbate": "HfCl4", "adsorbate_name": "hafnium tetrachloride", "adsorbate_formula": "Cl4Hf", "surface": "TiN(111), with a full layer of F in the places of the next N", "series": ["Adsorption of the compounds MCl4 on TiN(111), with a full layer of F in the places of the next N, changing the central atom M", "Adsorption of HfCl4 on TiN(111), changing how the surface is ended"], "definition": "The energy of the slab with one adsorbate, less those of the relaxed clean slab and the free adsorbate, so that a negative one means binding. It has no zero-point, thermal or spin–orbit term.", "method": "Plane-wave PAW DFT, with a dipole correction and Gaussian smearing of 0.2 eV, extrapolated to none. r²SCAN+rVV10 relaxed the slabs at a cutoff of 570 eV with a shifted 2×2 mesh, and their energies are single points with a shifted 3×3 mesh. rev-vdW-DF2 and vdW-DF2 each relaxed the lowest structure and its references again, with no search of its own (so a looser form may be lower in it) and with the slab scaled to its own lattice, at 510 eV (570 for vdW-DF2). The free adsorbate is in a box, at Γ with 0.01 eV of smearing. The DFT code's cutoffs are the middle of a smooth edge, and its single points have its search for lower electronic states. The slab's runs have no spin.", "slab": "The slab was cut from the bulk crystal, with 7 atomic layers, of which 4 are Ti. The lowest 3 are held at the bulk's places. A held layer of O covers its back. Its cell has 48 Ti, 36 N, 12 F and 12 O, and one adsorbate on one side, which is 1.08 per nm².", "search": "The learned potential PET-MAD with D3 and another learned potential proposed poses from 208 starts and 48 further moves. DFT took a few steps in 10 trials, and went on to relax 6. The search was for the whole molecule, and didn't look for its reactions, whose products may lie much lower. Starts were put in contact, so a barrier may lie between the gas and a structure here.", "known_errors": "This sort of face wasn't checked against measurements. On others r²SCAN+rVV10 mostly bound small adsorbates too strongly, with mean errors of 23% for atoms, radicals and CO on bare metals, 31% for other molecules there and 41% on bare conducting compounds. Against the RPA on its own structures, on Cu, Ru, Mo and TiN, r²SCAN+rVV10 bound molecules more strongly by 0.42 eV on average (44%, in 38 cases), and atoms and radicals by 0.45 eV (12%, in 17). rev-vdW-DF2 did so by 21% and 13%. In 70 random cases, two searches that were at least as thorough as this one differed by over 0.05 eV in five (by up to 1.2 eV, or about 50%), and in a sixth only one of them found a minimum with the molecule whole. So a lower structure is missed in a few per cent or more. In 25 cases, 1.3 to 2 times the area moved the energy by 0.02 eV on average (1%), and 0.19 at most. On ten metallic faces two more held layers moved CO's and O's energies by 0.06 eV on average (2%), and by 0.13 at most.", "notes": ["The full, ordered layer is an idealised ending."], "adsorption_energy_eV": {"r²SCAN+rVV10": -0.44, "rev-vdW-DF2": -0.35, "vdW-DF2": -0.41}, "agreement": "The 3 functionals agree on the sign. They span 0.09 eV, or 20% of r²SCAN+rVV10's value.", "lower_product_from_another_start": {"about": "So in r²SCAN+rVV10 the whole adsorbate is at best metastable. The barrier to this wasn't calculated and may be high, and other products may lie lower.", "binding": "It is split into Cl3FHf (with F from the slab, with no bond to the surface) and Cl (bonded to the surface's Ti). Within the adsorbate 1 Hf–Cl bond opened. Within the slab 3 Ti–F bonds opened.", "energy_from_the_same_zero_eV": {"r²SCAN+rVV10": -0.75, "rev-vdW-DF2": -0.6, "vdW-DF2": -0.55}}, "in_r²SCAN+rVV10": {"geometry": {"about": "A bond here is a distance within 0.4 Å of the sum of two covalent radii, or 0.3 Å with H.", "binding": "No atom of it is within bonding distance of the surface, and it has no ordinary hydrogen bond.", "pair_that_comes_nearest_to_a_bond_ang": {"adsorbate Hf to surface F": 3.4}, "height_of_its_lowest_Cl_over_the_outermost_F_ang": 2.77, "its_most_changed_bonds_free_and_adsorbed_ang": {"Hf–Cl": [[2.3, 2.303], [2.3, 2.303], [2.3, 2.302], [2.3, 2.298]]}, "largest_move_in_the_slab_but_for_H_ang": {"F": 0.04}, "shortest_distance_to_its_periodic_images_ang": 7.3}, "parts_of_the_energy_eV": {"straining_the_slab": 0.01, "straining_the_adsorbate": 0.01, "joining_the_two_in_those_shapes": -0.46}, "rVV10's_term_within_the_whole_eV": -0.35, "bader_charges_e": {"net_on_the_adsorbate's_atoms": 0.03}, "dipole_of_the_free_adsorbate_debye": 0.01, "work_function_clean_and_covered_eV": [4.33, 4.43], "vibrations": {"about": "Harmonic and unscaled. The slab is fixed. Modes against the surface are rough, and those under 100 cm⁻¹ aren't listed.", "free_per_cm": [398, 396, 396, 383, 103, 103, 103, 103, 103], "adsorbed_per_cm": [399, 393, 392, 382, 114, 114, 109, 103, 103], "change_of_zero_point_energy_on_adsorption_eV": 0.01}, "structure": {"about": "In Å, from the slab's nearest atom, with z along the outward normal.", "cell_ang": [[10.347, 0.0, 0.0], [-5.174, 8.961, 0.0], [0.0, 0.0, 30.0]], "adsorbate": ["Hf 0.03 -2.92 3.50", "Cl 1.14 -4.80 2.78", "Cl 0.01 -2.95 5.79", "Cl 1.13 -1.00 2.83", "Cl -2.16 -2.90 2.78"], "nearest_atoms_of_the_slab": ["F 0.00 0.00 0.00", "F 2.57 -1.48 0.00", "F 2.59 -4.47 -0.08", "F -2.60 -1.47 -0.08", "F -2.62 -4.47 0.00", "F 0.00 -5.99 0.00", "F 0.01 -2.96 0.10", "Ti 0.79 -4.44 -1.23", "Ti -1.67 -3.02 -1.23", "F 2.56 -7.45 0.01"]}}, "as_the_other_functionals_relaxed_it": {"rev-vdW-DF2": {"lattice_longer_by_percent": 0.1, "distance_from_its_Hf_to_F_ang": 3.58}, "vdW-DF2": {"lattice_longer_by_percent": 2.5, "distance_from_its_Hf_to_F_ang": 3.55}}, "orbital_levels_from_the_vacuum_eV": {"about": "An empty level within 1.2 eV of the vacuum is left out.", "r²SCAN+rVV10": {"free_adsorbate": {"highest_filled": -8.66, "lowest_empty": -2.77}}}, "runs_below": "They are those on the slab with its adsorbate, and any that ran out of memory. The references' had like inputs, and are left out with their warnings. The first steps were stopped after six on purpose, which the DFT code can call a failure.", "run_times": ["relaxations with a learned potential, and not DFT (113 atoms): 17 s on one shared H100.", "search for poses with the learned potential PET-MAD-S 1.6.0 and D3 (113 atoms): 891 s on 16 vCPUs (AMD EPYC).", "r²SCAN+rVV10 first steps from several poses in the DFT code, 3 runs (113 atoms): 531 to 1,257 s each on 8 vCPUs (AMD EPYC).", "r²SCAN+rVV10 relaxation, 5 runs (113 atoms): 135 to 875 s each on 8 vCPUs (AMD EPYC).", "r²SCAN+rVV10 forces at displaced structures, for vibrations, in the DFT code (113 atoms): 2,640 s on 8 vCPUs (AMD EPYC).", "run in the DFT code that needed more memory, 2 runs: 767 to 920 s each on 8 vCPUs (AMD EPYC).", "r²SCAN+rVV10 single point (113 atoms): 357 s on 16 vCPUs (AMD EPYC).", "r²SCAN+rVV10 single point, 4 runs (113 atoms): 521 to 719 s each on 8 vCPUs (AMD EPYC).", "rev-vdW-DF2 relaxation, 2 runs (113 atoms): 201 to 513 s each on 8 vCPUs (AMD EPYC).", "rev-vdW-DF2 single point, 2 runs (113 atoms): 137 to 151 s each on 8 vCPUs (AMD EPYC).", "vdW-DF2 relaxation, 2 runs (113 atoms): 234 to 893 s each on 8 vCPUs (AMD EPYC).", "vdW-DF2 single point, 2 runs (113 atoms): 162 to 163 s each on 8 vCPUs (AMD EPYC)."]}